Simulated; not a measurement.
{"step": "CH3CH* → CH2CH* + H*", "face": "η₂-CuAl(001)", "about": "Part of a network of reactions for the thermal atomic layer deposition of CuAl on itself. The slab was cut from the crystal at rev-vdW-DF2's lattice (a = 12.064, b = 4.085, c = 6.914 Å), and is 11.3 Å thick, with its lowest 70% of atoms held and Al and Cu outermost. That cell is monoclinic, with β = 124.9°. In rev-vdW-DF2 it had the lowest surface energy of 43 endings of 6 low-index faces that aren't polar, each in its smallest cell, at chemical potentials midway between those of the film's equilibria with its two neighbouring solids. In rev-vdW-DF2's tests of this slab with Cl, CO and an adatom, a finer k-mesh than the energies' moved an energy of adsorption by up to 0.02 eV (1.6%), a wider cell (where the site was the same) by 0.01 eV (1.1%), and more held layers by 0.05 eV (3.6%), where the percentages are of those energies' mean size. The film is taken to be this form of the crystal, though it may grow in another, or be amorphous.", "method": "Plane-wave PAW DFT in our DFT code. rev-vdW-DF2 made the structures and vibrations, from starts that learned potentials proposed, and r²SCAN+rVV10, optB88-vdW and RPBE are single points on those structures. optB88-vdW is close kin to rev-vdW-DF2, so their agreement shows little, and RPBE has no dispersion, so it binds large fragments too weakly. A star marks what is adsorbed. Each fragment is alone in its cell on a clean face, where a film that grows is crowded and rough. Energies are electronic, with no zero-point energy unless they say so. The slab is Al60Cu55, with its lowest 80 atoms held, in a cell of 1.23 nm² by 27.5 Å, with a dipole correction. Its k-mesh is 2×2 shifted for structures and 3×3 shifted for energies, which are extrapolated from a Gaussian smearing of 0.2 eV. Each energy had a search for lower electronic states. rev-vdW-DF2's also tested for a magnet, and the other methods have spin only where it found one. Wavenumbers are with the slab held still, so by the reduced mass the stretch of a bond to one of its atoms is too low, by up to about half where that atom is much the lighter. Reactants and products are each at their lowest found, and apart, from runs that aren't among those timed here. Atoms count as bonded within 1.22 times the sum of their covalent radii plus 0.1 Å, and hollows of different stacking aren't told apart.", "search": "The learned potential PET-MAD began 18 scans and 40 guesses with the bonds half made, and refined the lowest, which it also tried at 24 other places. Another learned potential climbed from 32 copies of the lowest tops. DFT tried 4 of the lowest paths, and a lower one may exist. Moves between sites and conformers are taken to be faster than the step. One calculator jumped between all these structures, which is the likely cause of any warning on its trajectory's energy.", "known_errors": ["Against 15 barriers of small molecules on Ru, Rh, Ir and NiAl, derived from measurements (three are those of functionals that match molecular beams, one of them RPBE), the mean absolute error was 0.41 eV (46% of the mean size) in rev-vdW-DF2, 0.50 (55%) in r²SCAN+rVV10, 0.35 (39%) in optB88-vdW and 0.16 (18%) in RPBE. On average rev-vdW-DF2 put the 7 from the gas 0.56 eV (77%) too low, the 5 splittings on the surface 0.29 eV (31%) too low and the 3 recombinations 0.28 eV (22%) too high. In rev-vdW-DF2, 29 differences between them of over 0.2 eV (0.87 on average) were 58% off, and 86% had the right sign. So rev-vdW-DF2 missed our pass mark (0.2 eV and 25%, with differences under 50% off and 85% right in sign). RPBE met it. Trends between faces are barely tested. No measured case had a halogen, a precursor or a large ligand, or was on Mo or a silicide.", "A random 162 steps were searched again on PET-MAD alone, about three times as hard and from another seed. In rev-vdW-DF2 its top was over 0.1 eV lower (about 14% of a typical barrier) in 24, and that much higher in 11. Only 10 of the lower ones were converged saddles that lead to the products, and those were at most 0.5 eV lower.", "As a test of the program alone, VASP made r²SCAN+rVV10 single points on the same structures for 1099 steps of smaller fragments without spin. Its barriers differed from our DFT code's by a mean 0.004 eV (0.6% of their mean size), and by at most 0.03."], "outcome": "The top is a saddle that was converged on DFT's forces, with a negative curvature along its mode. DFT relaxations from its two sides gave the structures before and after it. Those could stop at 0.05 eV/Å, so either may be a shelf and no true minimum.", "top_above_the_reactants_eV": {"rev-vdW-DF2": 1.16, "r²SCAN+rVV10": 1.19, "optB88-vdW": 1.15, "RPBE": 1.25, "range": "0.10 eV, 8% of their mean size (0.04 eV without RPBE)"}, "reaction_energy_eV": {"rev-vdW-DF2": 0.43, "r²SCAN+rVV10": 0.55, "optB88-vdW": 0.33, "RPBE": 0.56, "range": "0.23 eV, 49% of their mean size (0.22 eV without RPBE)", "signs": "agree"}, "rates": {"about": "By transition-state theory, at kT/h over the highest in free energy of the top and the two sides, with no tunnelling, diffusion or count of equivalent paths. Where two fragments meet, a constant is per site, and is to be multiplied by both coverages. The adsorbate's atoms vibrate harmonically on a rigid slab, with imaginary modes and those under 50 cm⁻¹ raised to that, which understates the entropy of what is loosely bound.", "°C": [200, 300, 400], "forward": {"rev-vdW-DF2_zero_point_change_to_the_top_eV": -0.16, "rev-vdW-DF2_prefactor_over_the_top_at_300_°C_per_s": "4.7e+12", "log10_rate_constant_per_s": {"rev-vdW-DF2": [1.9, 3.9, 5.2], "r²SCAN+rVV10": [1.6, 3.6, 5.0], "optB88-vdW": [2.0, 3.9, 5.3], "RPBE": [0.9, 3.0, 4.5], "range": [1.1, 0.9, 0.8], "range_without_RPBE": [0.4, 0.3, 0.3]}}, "backward": {"rev-vdW-DF2_zero_point_change_to_the_top_eV": -0.01, "rev-vdW-DF2_prefactor_over_the_top_at_300_°C_per_s": "1.6e+13", "log10_rate_constant_per_s": {"rev-vdW-DF2": [5.5, 6.9, 7.8], "r²SCAN+rVV10": [6.5, 7.7, 8.5], "optB88-vdW": [4.5, 6.1, 7.2], "RPBE": [5.9, 7.2, 8.1], "range": [2.0, 1.6, 1.3], "range_without_RPBE": [2.0, 1.6, 1.3]}}}, "in_rev-vdW-DF2": {"apart": {"CH3CH*": "C to 2 Al", "CH2CH*": "C to 2 Al; C to 1 Al", "H*": "H to 1 Al"}, "along_the_path": {"before": {"eV_against_the_top_on_the_structures_mesh": -1.15, "parting_C3–H6_Å": 1.11, "bonded": "C to 2 Al"}, "top": {"eV_against_the_top_on_the_structures_mesh": 0.0, "parting_C3–H6_Å": 1.8, "bonded": "C to 2 Al; H to 1 Al"}, "after": {"eV_against_the_top_on_the_structures_mesh": -0.58, "parting_C3–H6_Å": 3.0, "bonded": "C to 1 Al (×2); H to 1 Al"}}, "at_the_top": {"bonds_to_the_slab_Å": {"C1–Al(s)": [2.03, 2.3], "H6–Al(s)": [1.69]}, "own_bonds_Å": {"C1–H2": 1.11, "C1–C3": 1.4, "C3–H4": 1.09, "C3–H5": 1.1}, "bader_charge_e": -1.49, "bader_charges_e": {"C1": -0.97, "H2": 0.01, "C3": -0.04, "H4": 0.03, "H5": 0.04, "H6": -0.56}, "work_function_eV": {"clean": 4.09, "with_it": 4.04}, "largest_move_of_a_slab_atom_Å": 0.48, "wavenumbers_cm-1": "638i 129 202 252 333 417 538 733 847 920 1026 1166 1227 1410 1470 2913 2998 3074", "structure_Å": "C1 0.00 0.00 1.70; H2 0.85 0.61 2.06; C3 -1.14 0.07 2.51; H4 -1.82 -0.78 2.58; H5 -1.22 0.80 3.32; H6 -2.57 0.79 1.67; Al(s) -0.04 1.68 0.12; Al(s) 0.20 -1.47 0.31; Al(s) -3.27 0.36 0.20"}}, "run_times": ["a search for a fragment's poses with the learned potential PET-MAD (121 atoms): 328 s on 16 vCPUs (AMD EPYC).", "a search for a step's saddles with the learned potential PET-MAD (121 atoms): 701 s on 16 vCPUs (Intel Xeon).", "rev-vdW-DF2 search for a saddle and its ends in our DFT code, with the learned potential PET-MAD choosing the steps, 2 runs (121 atoms): 989 to 1,066 s each on 16 vCPUs (AMD EPYC, Intel Xeon).", "rev-vdW-DF2 relaxation of a slab in our DFT code (115 atoms): 109 s on 16 vCPUs (Intel Xeon).", "rev-vdW-DF2 single point on a slab in our DFT code, with a search for lower electronic states, 3 runs (115 to 121 atoms): 61 to 723 s each on 16 vCPUs (Intel Xeon).", "r²SCAN+rVV10 single point on a slab in our DFT code, with a search for lower electronic states, 2 runs (115 to 121 atoms): 171 to 429 s each on 16 vCPUs (AMD EPYC, Intel Xeon).", "optB88-vdW single point on a slab in our DFT code, with a search for lower electronic states, 2 runs (115 to 121 atoms): 62 to 266 s each on 16 vCPUs (AMD EPYC, Intel Xeon).", "RPBE single point on a slab in our DFT code, with a search for lower electronic states, 2 runs (115 to 121 atoms): 43 to 62 s each on 16 vCPUs (AMD EPYC, Intel Xeon).", "searches for saddles and their ends with a learned potential, and not DFT (121 atoms): 8 s on one shared H100.", "rev-vdW-DF2 force constants of an adsorbate by finite differences in our DFT code (121 atoms): 742 s on 16 vCPUs (AMD EPYC)."]}